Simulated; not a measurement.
{"formula": "Li5Sr2Ag5", "space_group": "Pmmm", "property": "orbital make-up of the electronic states", "method": {"name": "r²SCAN, with Löwdin's projections of the states", "program": "our DFT code", "known_error": "In our tests on 61 crystals, our DFT code and VASP agreed within 0.05 eV on a centre and 1 point on a share nine times in ten, but another choice of orbitals often changes a share by 10 to 60% of itself, and typically moves a centre by 0.1 eV, or by 0.3 for an early metal's d and 0.7 for a metal's p."}, "notes": ["Our DFT code projects the states on free atoms' orbitals, made orthogonal by Löwdin's method, and our own script averages over energy, so counts and shares are approximate.", "A shell's centre is the mean energy of the middle 80% of its filled states, over all its element's atoms, and its marks are the means around their 10% and 90% points. Its count includes its share of the bonds, so a formally empty shell has one too.", "Energies are from the Fermi level, and states are counted down to −12 eV. A shell may have gaps between its marks, so its centre is a mean and needn't be a level. Weight in a distant band can pull a mark far out, and the centre too.", "Densities of states are of both spins, and are converged to about 5%, except beside narrow peaks and in dips. Those at the Fermi level are averaged over about 0.1 eV, so beside a steep edge they take in its tail.", "The empty d shell of Sr is projected on for the shares, and not for the counts.", "The d shell of Sr is wide enough to take in part of the neighbours' states, so its weight at the Fermi level can be too high."], "caution": "Some of these results are doubtful; see the notes after them.", "values": {"filled_shells": {"Ag 4d": {"electrons_per_atom": 9.9, "centre_eV": -4.91, "lower_mark_eV": -5.5, "upper_mark_eV": -4.3}}, "states_at_the_fermi_level_per_eV_per_atom": 0.37, "mean_states_per_eV_per_atom_in_ranges_from_the_fermi_level": {"−1.5 to 0 eV": 0.31, "−0.3 to 0 eV": 0.35, "0 to 0.3 eV": 0.4, "0 to 1.5 eV": 0.5}, "shares_at_the_fermi_level_percent": {"Sr 4d": 29, "Ag 4d": 3, "the rest": 68}, "states_at_the_fermi_level_per_eV_per_atom_of_its_element": {"Sr 4d": 0.66, "Ag 4d": 0.026}}, "structure": {"cell": {"a": 4.594, "b": 5.595, "c": 10.077}, "sites": [["Li", "1a", 0, 0, 0], ["Li", "4u", 0, 0.2531, 0.257], ["Sr", "1d", 0.5, 0, 0.5], ["Sr", "1f", 0.5, 0.5, 0], ["Ag", "1g", 0, 0.5, 0.5], ["Ag", "2s", 0.5, 0, 0.1731], ["Ag", "2t", 0.5, 0.5, 0.3267]], "relaxed_in": "r²SCAN", "starting_structure": "a calculated one from the Alexandria database"}, "ground_state": {"method": "r²SCAN", "program": "our DFT code", "energy_above_hull_meV_per_atom": 12, "magnetic_order": "none"}, "notes_on_the_results": {"notes": ["Within 1.5 eV of the Fermi level the density of states, per eV and atom and averaged over about 0.1 eV, is highest (0.60) at +0.90 eV. Within 1.5 eV of the Fermi level it is lowest (0.25) at −1.25 eV.", "The rest of the states lies in shells that aren't named, such as most elements' outer s, or in no orbital, as between the atoms. At the Fermi level it is so large that the named shells are a poor description. Most metals' empty p shells aren't projected on, so their neighbours' counts and shares take in part of that weight."]}, "run_times": {"this_property": ["Our DFT code, r²SCAN single point with density of states, 2 runs (12 atoms, 224 k-points, 1,176-point k-mesh for the density of states): 26 to 49 s each on 16 vCPUs (Intel Xeon).", "Of these, the runs added for the analysis of the shells (methods run: r²SCAN) used 6.9 vCPU-minutes.", "Of these, the runs added for the analysis of the Fermi level (methods run: r²SCAN) used 13 vCPU-minutes.", "A calculation may also rest on runs that weren't added for it."]}}